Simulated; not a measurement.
{"formula": "Ag2GeS3", "space_group": "Cmc2_1", "property": "cell", "units": {"volume": "Å³ per atom", "a": "Å", "b": "Å", "c": "Å"}, "notes": ["A calculated cell leaves out zero-point and thermal expansion, unless its method names them.", "The starting structure is a calculated one from the Materials Project, with 12 atoms in the primitive cell.", "A method without structure_from relaxed the crystal itself. Its time sums all of its runs on this crystal, with any search of magnetic orders. A method with structure_from starts from that ground state, whose runs its time leaves out, and so does one with relaxed_again_from, which then relaxes the crystal by its own method. Runs on elements and free atoms, which many crystals share, are mostly left out too. Machines differ, so like runs' times can differ severalfold. K-points are counted before symmetry."], "calculated": {"the local density approximation": [{"method": "LDA", "program": "our DFT code", "values": {"volume": 20.83, "a": 11.536, "b": 6.801, "c": 6.373}, "vCPU_hours": 0.32, "longest_run": "Our DFT code, LDA single point with band energies (12 atoms, 90 k-points, bands at 101 k-points): 1.8 min on 4 vCPUs (Intel Xeon)"}], "GGAs": [{"method": "AM05", "program": "VASP 6.6.1", "values": {"volume": 21.82, "a": 11.742, "b": 6.915, "c": 6.449}}, {"method": "BLYP", "program": "our DFT code", "values": {"volume": 24.77, "a": 12.3, "b": 7.209, "c": 6.704}, "vCPU_hours": 0.24, "longest_run": "Our DFT code, BLYP single point with band energies (12 atoms, 96 k-points, bands at 93 k-points): 41 s on 4 vCPUs (Intel Xeon)"}, {"method": "PBE", "program": "VASP 6.6.1", "values": {"volume": 23.04, "a": 11.973, "b": 7.056, "c": 6.547}}, {"method": "PBE", "program": "our DFT code", "values": {"volume": 22.99, "a": 11.97, "b": 7.046, "c": 6.542}, "vCPU_hours": 0.19, "longest_run": "Our DFT code, PBE single point with band energies (12 atoms, 96 k-points, bands at 92 k-points): 44 s on 4 vCPUs (Intel Xeon)"}, {"method": "PBEsol", "program": "our DFT code", "values": {"volume": 21.58, "a": 11.683, "b": 6.894, "c": 6.431}, "vCPU_hours": 0.22, "longest_run": "Our DFT code, PBEsol single point (12 atoms, 36 k-points, spin-polarised): 58 s on 4 vCPUs (Intel Xeon)"}, {"method": "PBEsol", "program": "VASP 6.6.1", "values": {"volume": 21.61, "a": 11.671, "b": 6.904, "c": 6.438}}, {"method": "revPBE", "program": "our DFT code", "values": {"volume": 23.84, "a": 12.14, "b": 7.139, "c": 6.601}, "vCPU_hours": 0.25, "longest_run": "Our DFT code, revPBE single point (12 atoms, 36 k-points, spin-polarised): 59 s on 4 vCPUs (Intel Xeon)"}, {"method": "RPBE", "program": "our DFT code", "values": {"volume": 24.19, "a": 12.208, "b": 7.179, "c": 6.624}, "vCPU_hours": 0.34, "longest_run": "Our DFT code, RPBE single point with band energies (12 atoms, 96 k-points, bands at 92 k-points): 2.3 min on 4 vCPUs (Intel Xeon)"}], "GGAs with dispersion forces": [{"method": "BEEF-vdW", "program": "VASP 6.6.1", "values": {"volume": 23.79, "a": 12.087, "b": 7.179, "c": 6.58}}, {"method": "optB86b-vdW", "program": "VASP 6.6.1", "values": {"volume": 22.26, "a": 11.715, "b": 7.018, "c": 6.498}}, {"method": "optB88-vdW", "program": "VASP 6.6.1", "values": {"volume": 22.81, "a": 11.846, "b": 7.064, "c": 6.544}}, {"method": "PBE+D3", "program": "our DFT code", "values": {"volume": 21.93, "a": 11.691, "b": 6.968, "c": 6.46}, "vCPU_hours": 0.18, "longest_run": "Our DFT code, PBE+D3 single point with band energies (12 atoms, 96 k-points, bands at 96 k-points): 44 s on 4 vCPUs (Intel Xeon)"}, {"method": "rev-vdW-DF2", "program": "VASP 6.6.1", "values": {"volume": 22.41, "a": 11.772, "b": 7.016, "c": 6.512}}, {"method": "revPBE+D3", "program": "our DFT code", "values": {"volume": 21.45, "a": 11.429, "b": 7.041, "c": 6.397}, "vCPU_hours": 0.19, "longest_run": "Our DFT code, revPBE+D3 single point with band energies (12 atoms, 105 k-points, bands at 100 k-points): 44 s on 4 vCPUs (Intel Xeon)"}, {"method": "rVV10", "program": "VASP 6.6.1", "values": {"volume": 23.19, "a": 11.921, "b": 7.095, "c": 6.581}}, {"method": "vdW-DF-cx", "program": "VASP 6.6.1", "values": {"volume": 21.82, "a": 11.599, "b": 6.985, "c": 6.463}}, {"method": "vdW-DF2", "program": "VASP 6.6.1", "values": {"volume": 25.39, "a": 12.345, "b": 7.303, "c": 6.759}}, {"method": "vdW-DF3-opt2", "program": "VASP 6.6.1", "values": {"volume": 22.25, "a": 11.735, "b": 7.003, "c": 6.499}}], "meta-GGAs": [{"method": "LAK", "program": "VASP 6.6.1", "values": {"volume": 23.92, "a": 12.19, "b": 7.222, "c": 6.521}}, {"method": "MS2", "program": "VASP 6.6.1", "values": {"volume": 22.07, "a": 11.594, "b": 7.089, "c": 6.446}}, {"method": "OFR2", "program": "VASP 6.6.1", "values": {"volume": 21.88, "a": 11.68, "b": 6.98, "c": 6.442}}, {"method": "revTPSS", "program": "VASP 6.6.1", "values": {"volume": 22.13, "a": 11.478, "b": 7.174, "c": 6.449}}, {"method": "r²SCAN", "program": "our DFT code", "values": {"volume": 22.36, "a": 11.814, "b": 7.04, "c": 6.451}, "vCPU_hours": 0.23, "longest_run": "Our DFT code, r²SCAN single point (12 atoms, 36 k-points, spin-polarised): 37 s on 4 vCPUs (Intel Xeon)"}, {"method": "r²SCAN", "program": "VASP 6.6.1", "values": {"volume": 22.38, "a": 11.808, "b": 7.053, "c": 6.448}}, {"method": "r²SCAN", "program": "ABINIT 10.8.3", "values": {"volume": 22.39, "a": 11.812, "b": 7.049, "c": 6.455}}, {"method": "r²SCAN+D3", "program": "our DFT code", "values": {"volume": 21.91, "a": 11.685, "b": 7.013, "c": 6.417}, "vCPU_hours": 0.25, "longest_run": "Our DFT code, r²SCAN+D3 single point (12 atoms, 36 k-points, spin-polarised): 32 s on 4 vCPUs (Intel Xeon)"}, {"method": "r²SCAN+D4", "program": "our DFT code", "values": {"volume": 22.02, "a": 11.723, "b": 7.02, "c": 6.421}, "vCPU_hours": 0.31, "longest_run": "Our DFT code, r²SCAN+D4 single point (12 atoms, 192 k-points): 82 s on 4 vCPUs (Intel Xeon)"}, {"method": "r²SCAN+rVV10", "program": "our DFT code", "values": {"volume": 21.94, "a": 11.679, "b": 7.027, "c": 6.415}, "vCPU_hours": 0.23, "longest_run": "Our DFT code, r²SCAN+rVV10 single point with band energies (12 atoms, 96 k-points, bands at 11 k-points): 45 s on 4 vCPUs (Intel Xeon)"}, {"method": "r²SCAN-L", "program": "VASP 6.6.1", "values": {"volume": 22.61, "a": 11.812, "b": 7.106, "c": 6.465}}, {"method": "SCAN", "program": "VASP 6.6.1", "values": {"volume": 22.2, "a": 11.767, "b": 7.019, "c": 6.451}}], "hybrid functionals": [{"method": "B3LYP", "program": "our DFT code", "values": {"volume": 24.09, "a": 12.222, "b": 7.192, "c": 6.578}, "vCPU_hours": 2.7, "longest_run": "Our DFT code, B3LYP single point (12 atoms, 36 k-points, spin-polarised): 2.3 min on 16 vCPUs (Intel Xeon)"}, {"method": "HSE06", "program": "our DFT code", "values": {"volume": 22.7, "a": 11.956, "b": 7.069, "c": 6.447}, "vCPU_hours": 1.9, "longest_run": "Our DFT code, HSE06 single point (12 atoms, 36 k-points, spin-polarised): 1.8 min on 16 vCPUs (Intel Xeon)"}, {"method": "HSE06", "program": "VASP 6.6.1", "values": {"volume": 22.74, "a": 11.999, "b": 7.039, "c": 6.463}}, {"method": "HSE06+D3", "program": "our DFT code", "values": {"volume": 21.54, "a": 11.653, "b": 6.981, "c": 6.356}, "vCPU_hours": 2.0, "longest_run": "Our DFT code, HSE06+D3 single point (12 atoms, 36 k-points, spin-polarised): 1.9 min on 16 vCPUs (Intel Xeon)"}, {"method": "HSEsol", "program": "our DFT code", "values": {"volume": 21.69, "a": 11.73, "b": 6.954, "c": 6.381}, "vCPU_hours": 3.4, "longest_run": "Our DFT code, HSEsol relaxation (12 atoms, 36 k-points, 5 steps): 3.7 min on 16 vCPUs (Intel Xeon)"}, {"method": "PBE0", "program": "our DFT code", "values": {"volume": 22.66, "a": 11.948, "b": 7.067, "c": 6.441}, "vCPU_hours": 2.4, "longest_run": "Our DFT code, PBE0 single point (12 atoms, 36 k-points, spin-polarised): 2.3 min on 16 vCPUs (Intel Xeon)"}, {"method": "r²SCAN0", "program": "our DFT code", "values": {"volume": 22.37, "a": 11.884, "b": 7.073, "c": 6.387}, "vCPU_hours": 2.4, "longest_run": "Our DFT code, r²SCAN0 relaxation (12 atoms, 36 k-points, 7 steps): 2.3 min on 16 vCPUs (Intel Xeon)"}, {"method": "r²SCANh", "program": "our DFT code", "values": {"volume": 22.36, "a": 11.848, "b": 7.055, "c": 6.421}, "vCPU_hours": 2.1, "longest_run": "Our DFT code, r²SCANh single point (12 atoms, 36 k-points, spin-polarised): 97 s on 16 vCPUs (Intel Xeon)"}]}}